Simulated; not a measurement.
{"formula": "CaTa4O11", "space_group": "P6_322", "property": "an insulator's quasiparticle gap, as photoemission measures it", "method": {"name": "a repeat of G₀W₀, starting from the crystal as relaxed in r²SCAN", "program": "VASP 6.6.1", "settings": {"start": "r²SCAN"}, "as_run": ["G₀W₀ was repeated only on a coarser k-mesh and with the smaller bases, with no estimate of the repeat's own error. The corrections for finer meshes and for the largest basis are our DFT code's in both results, and are unchecked."], "by_quantity": ["band gap, least direct gap: G₀W₀ from r²SCAN"], "the_first_calculation_in_general": "One step of many-body perturbation theory corrects a starting functional's band edges for screened exchange and correlation. Excitons, phonons and spin–orbit coupling, which usually lower absorption edges, are left out. Started from r²SCAN it averaged 0.1 eV above 24 simple solids' measured gaps, and started from HSE06 0.3, scattering by 0.2. From r²SCAN, shallow filled d levels left gaps too narrow, by 1.4 eV in CuCl and 0.5 in ZnO, probably partly because our basis is incomplete. Our DFT code calculates the quasiparticle levels. Our own scripts extrapolate them in plane waves and k-points, interpolate the corrections onto the crystal's denser bands, and for heavy atoms may estimate spin–orbit coupling from its effect in r²SCAN."}, "caution": "Some of these results are doubtful; see the notes after them.", "values": {"band_gap_by_G₀W₀_from_r²SCAN_in_eV": 5.5, "least_direct_gap_by_G₀W₀_from_r²SCAN_in_eV": 5.6, "excess_of_the_least_direct_gap_over_the_band_gap_by_G₀W₀_from_r²SCAN_in_eV": 0.09}, "structure": {"cell": {"a": 6.222, "c": 12.287}, "sites": [["Ca", "2c", "1/3", "2/3", 0.25], ["Ta", "2d", "1/3", "2/3", 0.75], ["Ta", "6g", 0.6414, 0, 0], ["O", "4f", "1/3", "2/3", 0.034], ["O", "6g", 0.2457, 0, 0], ["O", "12i", 0.0545, 0.4343, 0.6557]], "relaxed_in": "r²SCAN", "starting_structure": "a measured one from the Crystallography Open Database"}, "notes_on_the_results": {"notes": ["VASP repeated G₀W₀ from r²SCAN on the ground state's structure, with its own PAW files, on 4 k-points. A band edge lies off that mesh, so the two codes are taken to differ there as they do on it. VASP also repeated the runs that extrapolate the basis, up to a cutoff of 165 eV in the screening, on a coarse mesh. The corrections for finer meshes and higher cutoffs are our DFT code's.", "Band gap by G₀W₀: 5.50 eV with VASP's runs in place of those of our DFT code, against 5.47 from our DFT code alone. The least direct gap is 5.60 eV, against 5.57.", "G₀W₀ was repeated only on a coarser k-mesh and with the smaller bases, with no estimate of the repeat's own error. The corrections for finer meshes and for the largest basis are our DFT code's in both results, and are unchecked."]}, "run_times": {"this_calculation": ["VASP, G₀W₀@r²SCAN quasiparticle energies with their ground state, 2 runs (32 atoms, 4 k-points): 13 min (1,136 bands, 105 eV screening cutoff) and 36 min (1,056 bands, 100 eV screening cutoff) on 16 vCPUs (AMD EPYC).", "VASP, G₀W₀@r²SCAN quasiparticle energies with their ground state (32 atoms, 4 k-points, 2,100 bands, 165 eV screening cutoff): 22 min on 60 vCPUs (AMD EPYC).", "Together these used 35 vCPU-hours."]}}